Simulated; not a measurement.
{"formula": "Sr2ZnMoO6", "space_group": "P2_1/c", "property": "refractive index and optical absorption", "method": {"name": "r²SCAN by independent particles, moved to HSE06's gap, without excitons, local fields, phonons or spin–orbit coupling", "program": "dft", "known_error": "In our tests on 54 crystals with direct gaps over 1.2 eV, it missed the refractive index measured below the gap by 3% on average, while Abbe numbers were about a quarter too high, and absorption near the edge was often only half the measured."}, "notes": ["The onsets share the error of HSE06's gap. In our tests on 25 oxides of early transition metals to which it gave 2 to 4 eV, HSE06 missed the measured gap, mostly an edge of absorption, by 0.4 eV on average, and was usually too wide.", "Coordinates of k are in the reciprocal axes of the conventional cell.", "The remaining notes are on the crystal's structure and ground state.", "The gap in r²SCAN is typically 20 to 30% too narrow, by our tests."], "structure": {"cell": {"a": 5.616, "b": 5.594, "c": 9.694, "beta": 125.34}, "sites": [["Sr", "4e", 0.2524, 0.0174, 0.7495], ["Zn", "2a", 0, 0, 0], ["Mo", "2d", 0.5, 0, 0.5], ["O", "4e", 0.2082, 0.0061, 0.2608], ["O", "4e", 0.2661, 0.7172, 0.027], ["O", "4e", 0.3119, 0.2371, 0.0274]], "relaxed_in": "r²SCAN", "starting_structure": "a calculated one from the Alexandria database"}, "values": {"refractive_index_at_long_wavelengths": 2.2, "electronic_permittivity": 4.85, "refractive_index_at_589_nm": 2.29, "birefringence_at_long_wavelengths": 0.008, "birefringence_at_589_nm": 0.007, "abbe_number": 17, "onset_of_direct_absorption_at_1_per_μm_eV": 3.87, "onset_above_band_gap_eV": 0.22, "onset_of_direct_absorption_at_10_per_μm_eV": 3.98, "direct_absorption_at_589_nm_per_μm": 0, "efficiency_of_an_ideal_solar_cell_0.5_μm_thick_by_direct_absorption_percent": 0.1}, "ground_state": {"method": "r²SCAN", "program": "dft", "energy_above_hull_meV_per_atom": 2, "magnetic_order": "none"}, "notes_on_the_results": {"notes": ["Every transition is moved up by 1.12 eV, which makes the least direct gap 3.85 eV, as in HSE06. The band gap in HSE06 is 3.66 eV, and without phonons nothing is absorbed between the two.", "The transition across r²SCAN's least direct gap, at the zone-boundary point k = (0.5, 0, 0), is weak: its Kane energy 2|p|²/m is 0.61 eV, as a mean over polarisations. Several states lie at each end, and the Kane energy is summed over those at one end. The first transition at that point whose mean Kane energy is 1 eV or more lies 0.99 eV higher.", "The polarisations' onsets lie close together: their spread, from where one reaches 1 per μm to where all do, is 0.06 eV.", "Up to 11 eV, the mean ε₂, smoothed by 0.1 eV, has peaks of 8.4 at 5.4 eV and 4.9 at 10.0 eV."]}, "run_times": {"this_property": ["HSE06 single point with band energies (20 atoms, 32 k-points, bands at 4 k-points): 28 s on 16 vCPUs (AMD EPYC).", "r²SCAN single point with independent-particle optics (20 atoms, 72 k-points, 36-point k-mesh for the optics, 168 bands, k·p interpolation between the k-points): 83 s on 4 vCPUs (AMD EPYC).", "r²SCAN single point with independent-particle optics (20 atoms, 72 k-points, 1 k-point for the optics, 61 empty bands): 28 s on 4 vCPUs (AMD EPYC).", "Together these used 15 vCPU-minutes."]}}